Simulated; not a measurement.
{"formula": "Mg(ClO4)2", "space_group": "P2_1/c", "property": "surface energy and band edges", "of": {"face": "(0 1 1)", "termination": "O, with half a plane of O at 0.64 Å, Cl at 1.08 Å and 2 O at 1.58 Å beneath it as cut"}, "method": {"name": "r²SCAN on a slab, with HSE06 for the band edges that are marked so", "program": "dft", "known_error": "In our tests on ten faces, ionisation energies were on average 0.4 eV off in HSE06 and 0.8 in r²SCAN, and up to 1.1 and 1.7 too low (MgO), and seven faces' affinities 0.3 and 0.4 eV off on average, and up to 0.9 and 1.2; the surface energy is untested."}, "notes": ["The band edges are the crystal's own, and leave out the face's states in the gap.", "The cut isn't flat, but goes round some atoms.", "The cut breaks 3.8 Mg–O (2.07 Å) bonds per nm², for the two new faces together.", "The slab is bare and stoichiometric. A learned potential (PET-OMat) chose its cut and starting positions, from which r²SCAN relaxed it, with its middle held. A reconstruction may have been missed.", "The remaining notes are on the crystal's structure and ground state.", "The gap in r²SCAN is typically 20 to 30% too narrow, by our tests."], "caution": "Some of these results are doubtful; see the notes after them.", "values": {"surface_energy_J_per_m2": 0.24, "ionisation_energy_eV": 9.65, "electron_affinity_eV": 3.1, "ionisation_energy_hse06_eV": 10.58, "electron_affinity_hse06_eV": 2.71, "gap_at_face_eV": 5.37, "filled_surface_states_above_valence_top_eV": 1.18, "tensile_surface_stress_averaged_over_directions_N_per_m": 0.2, "outer_atoms_move_out_from_slab_middle_A": {"O": -0.06}}, "structure": {"cell": {"a": 4.874, "b": 8.482, "c": 7.865, "beta": 119.54}, "sites": [["Mg", "2a", 0, 0, 0], ["Cl", "4e", 0.308, 0.1705, 0.7491], ["O", "4e", 0.0621, 0.1199, 0.7906], ["O", "4e", 0.2765, 0.1606, 0.2158], ["O", "4e", 0.2882, 0.09, 0.5865], ["O", "4e", 0.388, 0.6441, 0.5749]], "relaxed_in": "r²SCAN", "starting_structure": "a measured one from the Crystallography Open Database", "slab": {"atoms": 66, "thickness_A": 16.0, "surface_cell": {"a": 4.87, "b": 10.94, "gamma": 84.8}}}, "ground_state": {"method": "r²SCAN", "program": "dft", "energy_above_hull_meV_per_atom": 83, "magnetic_order": "none"}, "notes_on_the_results": {"notes": ["The gap is wider than any in our tests, so the band edges may be off by more than in those.", "Another cut of this face, which the learned potential puts about as low or lower, wasn't calculated to the end or failed a check."]}, "run_times": {"this_property": ["The learned potential PET-OMat, first guess at the structure, which DFT may not use (22 atoms): 10 s on 4 vCPUs (AMD EPYC).", "The learned potential PET-OMat, screening and relaxations of candidate slabs, 3 runs (at most 128 atoms): from 2.1 min (1 face) to 11 min (12 faces) on 16 vCPUs (AMD EPYC), summing to 18 min.", "r²SCAN relaxation in a fixed cell, 12 runs (cell with vacuum): from 20 s (44 atoms, 12 k-points, 6 steps) to 90 s (66 atoms, 32 k-points, 7 steps) on 16 vCPUs (AMD EPYC), summing to 9.4 min.", "r²SCAN single point, 15 runs: from 11 s (44 atoms, 6 k-points, cell with vacuum) to 2.5 min (66 atoms, 84 k-points, cell with vacuum) on 16 vCPUs, summing to 11 min.", "r²SCAN single point, 5 runs: from 13 s (22 atoms, 60 k-points) to 22 s (44 atoms, 6 k-points, cell with vacuum) on 4 vCPUs, summing to 90 s.", "r²SCAN single point with band energies, 5 runs (66 atoms, cell with vacuum): from 54 s (15 k-points, bands at 22 k-points) to 2.4 min (60 k-points, bands at 22 k-points) on 16 vCPUs, summing to 7.8 min.", "r²SCAN single point with band energies, 2 runs (22 atoms, bands at 1 k-point): 10 s (20 k-points) and 10 s (24 k-points) on 4 vCPUs (Intel Xeon).", "HSE06 single point with band energies (22 atoms, 20 k-points, bands at 1 k-point): 13 s on 16 vCPUs (AMD EPYC).", "HSE06 single point, 5 runs (44 atoms, cell with vacuum): from 42 s (6 k-points) to 1.7 min (10 k-points) on 16 vCPUs, summing to 6.0 min.", "Together these used 14 vCPU-hours.", "These runs were for 5 cuts of its faces together."]}}